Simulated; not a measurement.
{"film": "amorphous ZrO₂", "guest": "Ga", "method": "Plane-wave PAW DFT in our DFT code, at Γ, in fixed periodic cells with one added atom of the guest. Many starts were proposed by a learned potential, and r²SCAN found every structure here, with a cutoff of 330 eV, coarse grids and a held total spin. Energies are single points at those structures, with a free spin and the program's search for lower electronic states, in r²SCAN, r²SCAN+rVV10 and PBEsol at 570 eV, and in HSE06 and DD-PBE0 at 510 eV. (The cutoffs are smooth, and the program's warnings quote their upper ends, 10% higher.) Another method may prefer another site, spin or path than r²SCAN's. DD-PBE0 is PBE0 with 1/ε∞ of exact exchange, here 0.22. A full shell with a wide gap was tested for a magnetic state only in r²SCAN. There is no spin–orbit coupling, and no thermal or zero-point term. A cell's highest filled and lowest empty Kohn–Sham levels are given where they lie at the guest, shifted for its images, which can put them outside the gap.", "cells": "The film is modelled by 6 periodic cells, with no surface, which were chosen from 12 for a low energy and a wide gap. First the learned potential PET-MAD-S 1.6 quenched them from the melt at a median rate of about 70 K/ps, with springs to keep hot anions from pairing. r²SCAN, in an earlier build of our DFT code, then aged each by keeping whichever of over 100 local disturbances lowered it, and r²SCAN+rVV10 relaxed it to zero stress. This record uses 3 of them.", "check_against_measurements": "We found no measured energy of solution or charge level to check these against. Ten ions' bonds in silica, two silicate glasses and As₂Se₃ were a mean of 3.7% from those in X-ray absorption, and mostly too long, which missed our mark of 3%. The measured ions have compensating charges nearby, which these lack, and six are in a glass of another composition.", "known_errors": "Cells scatter by a median 0.14 eV, and in 10 trials another seed's first search moved the stablest energy by a mean of 0.15 eV (each about 6% of a typical one), and at worst by 0.65 eV. In cells four times as large, 9 energies at charge +1 moved by a mean of 0.02 eV (about 1%), 16 at +2 by 0.10 eV (2%), and 10 at higher charges by 0.25 eV (5%), and at worst by 0.53 eV. About a tenth of charged sites have a potential that is centred away from the guest, and can be further off. VASP's r²SCAN, at the same structures, differed from 21 energies of solution by a mean of 0.04 eV (1.5%). A search twice as hard found a site over 0.1 eV lower for 16 of 81 charges, and ended that much higher for 3. Real films have rarer and deeper sites, and other defects, than a few small cells do, and their density may differ.", "film_alone": {"atoms_in_a_cell": {"O": 72, "Zr": 36}, "density_g_per_cm3": 5.51, "r²SCAN_permittivity_at_Γ_as_a_median_of_three_cells": {"static": 21.48, "optical": 4.61}, "gap_at_Γ_eV": {"r²SCAN": 4.1, "r²SCAN+rVV10": 4.09, "PBEsol": 3.59, "HSE06": 5.17, "DD-PBE0": 5.66}}, "definitions": "An energy of solution is that of moving one atom from its own crystal (orthorhombic (α) Ga, relaxed in each semilocal method on a dense mesh), or from the vacuum, to the lowest site found in a cell. Any electrons go to or from the middle of that method's gap. A real contact sets another Fermi level, and each eV higher adds the charge × 1 eV, so a negative energy needn't mean that the metal dissolves. A charge is the whole cell's, and needn't be the guest's oxidation state. Its images are corrected by Kumagai and Oba's scheme. Charges from 0 to +3 were tried. A learned potential relaxed over 100 starts in a cell, in its voids and its bonds, and at each charge r²SCAN relaxed the lowest few and some others. In cell 1 r²SCAN also started from low sites found there for Co, W and Rh. In cell 2 r²SCAN also started from low sites found there for Mo, Al and Sn. In cell 3 r²SCAN also started from low sites found there for Ni, Co and Sn. The guest replaces no atom, so a slow reaction with the film could end lower. A charge has values only if r²SCAN leaves no loose electron, hole or spin in the film in at least half of the cells, though the film's own bonds may take up or give a pair of electrons. A level under 0 or over the gap lies in a band. Two of the film's atoms count as bonded up to 0.33 Å over their covalent radii's sum, unless both are Si, Ge, B or P and they share two or more N, O or C neighbours. A bond is listed as broken or made only if their distance also changes by over 0.5 Å, and a metal's contacts with metals, Si or Ge aren't listed.", "stablest_charge_at_mid-gap": {"r²SCAN": "+3", "r²SCAN+rVV10": "+3", "PBEsol": "+3", "HSE06": "+3", "DD-PBE0": "+3"}, "its_mean_energy_of_solution_eV": {"from_its_crystal": {"r²SCAN": -1.75, "r²SCAN+rVV10": -1.93, "PBEsol": -1.51}, "from_the_free_atom": {"r²SCAN": -4.58, "r²SCAN+rVV10": -4.97, "PBEsol": -4.57, "HSE06": -4.84, "DD-PBE0": -4.73}}, "references'_moments_μB": {"the_free_atom": 1.0}, "mean_charge_levels_over_the_valence_edge_eV": {"r²SCAN": {"+3/+1": 3.05}, "r²SCAN+rVV10": {"+3/+1": 3.03}, "PBEsol": {"+3/+1": 2.61}, "HSE06": {"+3/+1": 3.78}, "DD-PBE0": {"+3/+1": 3.97}}, "methods_agree_on": {"the_stablest_charge": true, "the_sign_from_its_crystal": true, "the_sign_from_the_free_atom": true}, "by_charge": {"+1": {"mean_from_its_crystal_eV": {"r²SCAN": 0.25, "r²SCAN+rVV10": 0.04, "PBEsol": 0.12}, "mean_from_the_free_atom_eV": {"r²SCAN": -2.59, "r²SCAN+rVV10": -2.99, "PBEsol": -2.94, "HSE06": -2.46, "DD-PBE0": -2.44}, "r²SCAN_lowest_sites": {"cell 1": {"from_its_crystal_eV": 0.51, "charge_correction_in_that_eV": 0.08, "film's_bonds_changed": "none", "neighbours_Å": "O 1.97, O 2.00, O 2.02, Zr 2.78", "guest's_Bader_charge_e": 0.92, "cell's_moment_μB": 0, "highest_filled_level": {"over_the_film's_valence_edge_eV": 1.89, "share_on_the_guest": 0.36}, "atoms_within_3.6_Å_of_the_guest_xyz": "O -0.78 1.78 -0.30; O -0.42 -0.15 -1.95; O -1.43 -1.38 0.39; O 1.62 -1.45 1.66; O -1.60 0.77 2.13; Zr 2.73 -0.18 0.46; O 2.29 1.63 -0.89; O 0.68 -2.66 -1.20; O 2.04 1.26 1.80; Zr 0.06 -3.06 0.78; Zr -2.45 0.56 -1.92; Zr 1.65 0.58 -2.64; O 2.70 -0.88 -1.47; Zr 0.79 3.18 -0.73; O 0.39 2.28 -2.61; Zr -2.04 2.61 1.14; Zr -2.40 -1.14 2.32; O -3.33 1.33 -0.15; Zr -0.50 -1.99 -2.95"}, "cell 2": {"from_its_crystal_eV": 0.45, "charge_correction_in_that_eV": 0.09, "film's_bonds_changed": "none", "neighbours_Å": "O 2.30, O 2.35, O 2.46", "guest's_Bader_charge_e": 0.78, "cell's_moment_μB": 0, "highest_filled_level": {"over_the_film's_valence_edge_eV": 1.59, "share_on_the_guest": 0.43}, "atoms_within_3.6_Å_of_the_guest_xyz": "O 0.57 -0.68 2.12; O 2.30 -0.46 -0.16; O -0.80 2.15 0.91; O 1.16 1.96 -1.34; O -1.74 -1.56 -1.26; O 0.70 -0.62 -2.62; Zr 2.54 -0.39 1.92; O 2.52 1.79 1.32; O -3.23 -0.24 0.98; Zr -0.14 3.36 -0.60; Zr -2.43 1.51 1.89; Zr -1.43 -0.83 -3.02; Zr 2.43 -1.63 -1.93; O 0.96 -3.03 -1.52; Zr -0.08 -2.58 2.45"}, "cell 3": {"from_its_crystal_eV": -0.2, "charge_correction_in_that_eV": -0.02, "film's_bonds_changed": {"broken": {"Zr–O": 11}, "made": {"Zr–O": 9}}, "neighbours_Å": "O 1.93, O 1.97, O 2.15, O 2.48, Zr 2.71", "guest's_Bader_charge_e": 0.95, "cell's_moment_μB": 0, "highest_filled_level": {"over_the_film's_valence_edge_eV": 1.84, "share_on_the_guest": 0.38}, "atoms_within_3.6_Å_of_the_guest_xyz": "O 0.97 0.19 1.66; O 1.48 -1.00 -0.83; O -0.89 -1.66 1.04; O -1.63 1.13 1.48; Zr -1.21 1.74 -1.69; O -0.26 0.06 -2.82; O 0.47 2.68 -0.79; Zr 0.64 -1.85 -2.52; Zr 0.65 -1.80 2.59; Zr -2.57 -0.57 2.07; Zr -0.17 1.50 3.00; O -3.04 0.74 -1.36; O 1.67 -2.92 1.27"}}}, "+3": {"mean_from_its_crystal_eV": {"r²SCAN": -1.75, "r²SCAN+rVV10": -1.93, "PBEsol": -1.51}, "mean_from_the_free_atom_eV": {"r²SCAN": -4.58, "r²SCAN+rVV10": -4.97, "PBEsol": -4.57, "HSE06": -4.84, "DD-PBE0": -4.73}, "r²SCAN_lowest_sites": {"cell 1": {"from_its_crystal_eV": -1.34, "charge_correction_in_that_eV": 0.65, "film's_bonds_changed": {"broken": {"Zr–O": 2}}, "neighbours_Å": "O 1.81, O 1.87, O 1.90, O 1.96, O 2.37", "guest's_Bader_charge_e": 1.95, "cell's_moment_μB": 0, "atoms_within_3.6_Å_of_the_guest_xyz": "O 0.00 1.80 -0.15; O -1.24 -1.39 0.16; O 1.38 -0.96 0.87; O -0.11 -0.14 -1.95; O -1.28 0.74 1.85; Zr 0.28 -3.03 0.46; O -2.73 1.42 -0.47; O 2.45 1.30 1.49; O 0.96 -2.64 -1.50; Zr -2.16 0.55 -2.33; Zr -2.18 -1.14 2.12; Zr -1.56 2.73 0.89; Zr 3.27 -0.12 0.17; O 2.64 1.62 -1.12; O 2.95 -0.84 -1.70; Zr 1.97 0.66 -2.90"}, "cell 2": {"from_its_crystal_eV": -1.88, "charge_correction_in_that_eV": 0.57, "film's_bonds_changed": {"broken": {"Zr–O": 5}, "made": {"Zr–O": 5}}, "neighbours_Å": "O 1.83, O 1.93, O 1.96, O 1.98, O 2.44", "guest's_Bader_charge_e": 2.0, "cell's_moment_μB": 0, "atoms_within_3.6_Å_of_the_guest_xyz": "O -1.20 0.14 -1.38; O 0.82 1.05 1.40; O -0.69 -1.52 1.01; O 1.31 -1.31 -0.69; O -1.72 1.57 0.73; O 0.74 2.14 -1.20; Zr 0.44 -3.11 0.27; Zr -0.92 1.73 2.69; Zr -2.29 2.07 -1.28; Zr 1.27 3.08 0.43; O 2.76 -1.42 1.81"}, "cell 3": {"from_its_crystal_eV": -2.01, "charge_correction_in_that_eV": 0.23, "film's_bonds_changed": {"broken": {"Zr–O": 25}, "made": {"Zr–O": 23}}, "neighbours_Å": "O 1.86, O 1.87, O 1.95, O 1.98, O 2.27", "guest's_Bader_charge_e": 1.95, "cell's_moment_μB": 0, "atoms_within_3.6_Å_of_the_guest_xyz": "O -1.37 -0.59 -1.11; O -0.18 -0.08 1.86; O 0.92 1.06 -1.35; O 1.27 -1.34 -0.72; O -1.05 2.01 -0.06; O 1.75 1.87 1.22; Zr 0.91 2.84 -0.35; Zr -0.45 -2.28 -2.02; Zr -2.54 1.28 -1.36; Zr 2.47 0.03 -2.15; Zr 1.63 0.57 2.84; O 2.72 -0.84 1.74; O 0.64 -3.13 1.43; O -1.87 -2.53 1.58"}}}}, "charges_with_no_value": {"0": "In r²SCAN an electron lies in the film, away from the guest, in most or all of the cells.", "+2": "In r²SCAN an electron lies in the film, away from the guest, in most or all of the cells."}, "run_times": ["the guest's starting places, by geometry alone, 3 runs: 8 s each on 4 vCPUs (Intel Xeon).", "relaxations with a learned potential, and not DFT, 24 runs (109 atoms): 6 to 19 s each on one shared H100.", "relaxations at each charge, in r²SCAN at the searches' cutoff, in our DFT code, 3 runs (109 atoms): 1,554 to 2,356 s each on 8 vCPUs (AMD EPYC 9755, Intel Xeon).", "relaxations at each charge, in r²SCAN at the searches' cutoff, in our DFT code, 7 runs (109 atoms): 54 to 650 s each on 4 vCPUs (AMD EPYC 9755).", "single points in r²SCAN, then r²SCAN+rVV10, then PBEsol, with the search for lower states, in our DFT code, 9 runs (108 to 109 atoms): 92 to 229 s each on 8 vCPUs (AMD EPYC, AMD EPYC 9755).", "single points in HSE06, then DD-PBE0, with the search for lower states, in our DFT code, 3 runs (108 atoms): 14 to 18 s each on one H200.", "relaxations of the film with the guest taken out, in r²SCAN at the searches' cutoff, in our DFT code, 5 runs (108 atoms): 138 to 214 s each on 4 vCPUs (AMD EPYC 9755).", "single points in HSE06, then DD-PBE0, with the search for lower states, in our DFT code, 6 runs (109 atoms): 15 to 22 s each on one H100.", "single points in r²SCAN, with the search for lower states, in our DFT code, 4 runs (108 atoms): 103 to 220 s each on 8 vCPUs (AMD EPYC 9755).", "the free atom in r²SCAN, in our DFT code (1 atoms): 166 s on 8 vCPUs (AMD EPYC).", "the free atom in r²SCAN+rVV10, in our DFT code (1 atoms): 173 s on 8 vCPUs (AMD EPYC).", "the free atom in PBEsol, in our DFT code (1 atoms): 154 s on 8 vCPUs (AMD EPYC).", "the free atom in HSE06, in our DFT code (1 atoms): 164 s on 8 vCPUs (AMD EPYC).", "the free atom in DD-PBE0, in our DFT code (1 atoms): 547 s on 8 vCPUs (Intel Xeon).", "the guest's own crystal, relaxed in r²SCAN, in our DFT code (4 atoms): 36 s on 8 vCPUs (AMD EPYC).", "the guest's own crystal, relaxed in r²SCAN+rVV10, in our DFT code (4 atoms): 31 s on 8 vCPUs (AMD EPYC).", "the guest's own crystal, relaxed in PBEsol, in our DFT code (4 atoms): 22 s on 8 vCPUs (AMD EPYC)."]}